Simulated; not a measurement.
{"series": "Loss of X from SnHX3 as a radical, in the gas", "what_changes": "the ligand X", "about": "These values are gathered from the members' own records, and the series may have further members that aren't given here. A pair of members is compared in the methods that have both. The methods disagree on it if two put it in opposite orders, each by more than any stated margin, and it's otherwise too close to tell if one is within that margin. Signs are counted likewise. A percentage is null where the mean size is within the margin. Agreement between methods doesn't show that they're right.", "quantities": [{"quantity": "the reaction's enthalpy at 298 K, in kJ/mol", "methods_and_checks": ["Single points, in Gaussian bases, on PBE0-D3(BJ) structures, with shared vibrational and spin–orbit terms. CCSD(T) is in a triple-zeta basis, with MP2's correction to quadruple zeta. A member may never have been made. The check that follows covers only the members that are marked as within it. On 36 measured main-group bond enthalpies (nearly all to H, halogens or alkyls, and none of them to Ga or In), ωB97M-V is off by a mean of 10 kJ/mol (3.1%), and passes the marks that were set beforehand."], "members": [{"member": "SnHMe3 (X = Me)", "note": "It's within the check.", "ωB97M-V": 292.7, "PBE0-D3(BJ)": 283.8, "r²SCAN-D4": 265.4, "ωB97M(2)": 297.4, "CCSD(T)": 292.9}, {"member": "SnHEt3 (X = Et)", "note": "It's within the check.", "ωB97M-V": 269.4, "PBE0-D3(BJ)": 258.2, "r²SCAN-D4": 238.8, "ωB97M(2)": 275.9, "CCSD(T)": 273.4}, {"member": "SnHCl3 (X = Cl)", "note": "It's within the check.", "ωB97M-V": 366.5, "PBE0-D3(BJ)": 360.1, "r²SCAN-D4": 358.3, "ωB97M(2)": 368.9, "CCSD(T)": 363.0}, {"member": "SnHBr3 (X = Br)", "note": "It's within the check.", "ωB97M-V": 299.0, "PBE0-D3(BJ)": 303.1, "r²SCAN-D4": 300.7, "ωB97M(2)": 312.3, "CCSD(T)": 308.7}, {"member": "SnHI3 (X = I)", "note": "It's within the check.", "ωB97M-V": 230.1, "PBE0-D3(BJ)": 237.8, "r²SCAN-D4": 228.7, "ωB97M(2)": 247.0, "CCSD(T)": 242.1}, {"member": "SnH(NMe2)3 (X = NMe2, dimethylamido)", "ωB97M-V": 247.6, "PBE0-D3(BJ)": 225.4, "r²SCAN-D4": 200.3, "ωB97M(2)": 255.9, "CCSD(T)": 254.6}], "agreement": {"margin": 4.0, "all methods": {"on_each_member's_sign": {"agree": 6, "disagree": 0}, "on_each_pair's_order": {"agree": 14, "disagree": 1}}, "PBE0-D3(BJ) against ωB97M-V": {"on_each_member's_sign": {"agree": 6, "disagree": 0}, "on_each_pair's_order": {"agree": 14, "disagree": 1}, "mean_difference": -6.15, "mean_absolute_difference_as_percent_of_the_mean_size": 3.5, "mean_absolute_difference_in_changes_between_members_as_percent_of_their_mean_size": 23.0}, "r²SCAN-D4 against ωB97M-V": {"on_each_member's_sign": {"agree": 6, "disagree": 0}, "on_each_pair's_order": {"agree": 14, "disagree": 1}, "mean_difference": -18.8, "mean_absolute_difference_as_percent_of_the_mean_size": 6.8, "mean_absolute_difference_in_changes_between_members_as_percent_of_their_mean_size": 40.9}, "ωB97M(2) against ωB97M-V": {"on_each_member's_sign": {"agree": 6, "disagree": 0}, "on_each_pair's_order": {"agree": 15, "disagree": 0}, "mean_difference": 8.68, "mean_absolute_difference_as_percent_of_the_mean_size": 3.1, "mean_absolute_difference_in_changes_between_members_as_percent_of_their_mean_size": 11.6}, "CCSD(T) against ωB97M-V": {"on_each_member's_sign": {"agree": 6, "disagree": 0}, "on_each_pair's_order": {"agree": 15, "disagree": 0}, "mean_difference": 4.9, "mean_absolute_difference_as_percent_of_the_mean_size": 2.1, "mean_absolute_difference_in_changes_between_members_as_percent_of_their_mean_size": 12.7}}}, {"quantity": "the length of the bond that breaks, in Å", "methods_and_checks": ["Relaxed in PBE0-D3(BJ), in the DFT code. On 33 measured gas-phase bond lengths, PBE0-D3(BJ) is off by a mean of 0.009 Å (0.5%), and passes the marks that were set beforehand."], "members": [{"member": "SnHMe3 (X = Me)", "PBE0-D3(BJ)": 2.146}, {"member": "SnHEt3 (X = Et)", "PBE0-D3(BJ)": 2.159}, {"member": "SnHCl3 (X = Cl)", "PBE0-D3(BJ)": 2.302}, {"member": "SnHBr3 (X = Br)", "PBE0-D3(BJ)": 2.454}, {"member": "SnHI3 (X = I)", "PBE0-D3(BJ)": 2.668}, {"member": "SnH(NMe2)3 (X = NMe2, dimethylamido)", "PBE0-D3(BJ)": 2.024}]}]}